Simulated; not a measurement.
{"formula": "MgPt3O6", "space_group": "Cmmm", "property": "point defect", "of": {"defect": "interstitial H"}, "method": {"name": "DD-RSH-CAM supercell at one k-point, with the atoms held where r²SCAN left them after a search in PBEsol, and corrected for its size", "program": "VASP 6.6.1, with our DFT code for the band gap and the permittivities, and pydefect 0.10.1 for the correction", "known_error": "Hydrogen's levels were 0.13 eV from measured ones on average in eight semiconductors."}, "notes": ["Charges from +1 to −1 were calculated, in a supercell of 80 atoms whose images lie 9.5 Å apart. There, at one k-point, VASP relaxed 14 defect structures with PBEsol, and then, with r²SCAN, the best at each charge that the defect held. A relaxation stops, often at its first step in the second functional, once it is predicted to gain under 4 meV more in the first or 8 meV in the second, and that gain is counted. One that runs out of steps may have up to 50 meV left. The size correction (after Kumagai and Oba) uses a static permittivity of 12.2 to 18.6 by axis.", "Each charge's spin was chosen in PBEsol, at a k-point that splits degenerate levels, so a higher one may be the true one. Only a few of its possible places were calculated, so a lower one may have been missed. Only the nearest neighbours are listed, so longer bonds may be left out."], "caution": "Some of these results are doubtful; see the notes after them.", "structure": {"cell": {"a": 7.094, "b": 9.909, "c": 3.187}, "sites": [["Mg", "2a", 0, 0, 0], ["Pt", "2b", 0.5, 0, 0], ["Pt", "4f", 0.25, 0.25, 0.5], ["O", "4j", 0, 0.1482, 0.5], ["O", "8p", 0.2129, 0.3727, 0]], "relaxed_in": "r²SCAN", "starting_structure": "a calculated one from the Materials Project"}, "values": {"host_band_gap_eV": 1.48, "stable_charges": [1, 0], "further_charges_may_be_stable": true, "transition_levels": [{"charges": "+1/0", "above_valence_band_eV": null, "below_conduction_band_eV": null}]}, "ground_state": {"method": "r²SCAN", "program": "our DFT code", "energy_above_hull_meV_per_atom": 0, "magnetic_order": "none"}, "notes_on_the_results": {"notes": ["VASP then ran DD-RSH-CAM on three of the defect's structures and on the perfect cell, with the atoms held. Those are the states that were stable in r²SCAN or might become so, and the hybrid hasn't tested any other charge. The valence-band top is the perfect cell's highest level, moved by r²SCAN's step from its k-point to the true top, and the gap of 1.5 eV is DD-RSH-CAM's by our DFT code. These values leave out spin–orbit coupling, which narrows the ground state's gap by 0.04 eV. DD-RSH-CAM's share of exact exchange falls from 100% at short range to 10% at long range, which is the inverse of the crystal's electronic permittivity, and is half way between at 0.3 Å. Where a band edge is made of d levels whose shell isn't full, DD-RSH-CAM's gap can be far too wide: by 1 to 3 eV in the monoxides from MnO to NiO (Liu et al., 2020, J. Phys.: Condens. Matter 32, 015502). In our tests it is 0.7 eV too wide in TiO₂, whose shell is empty, and in LiCoO₂, whose cobalt has no moment, it is 6.5 eV where HSE06 gives 4.2.", "A carrier that is widely spread in r²SCAN isn't shown to be localised in the hybrid. In so small a cell its exchange with itself and the size correction then make its level too deep, so that isn't settled.", "A charge of −1 isn't counted, since its last carriers may belong to the host, and stay near the defect only in so small a cell. But it may be a real state of the defect.", "As the Fermi level rises through the gap, the defect's charge seems to go from +1 to 0, then −1. (+1/0) isn't settled, and came out 1.13 eV above the valence-band top and 0.35 eV below the conduction-band bottom. (0/−1) isn't settled, and came out 1.20 eV above the valence-band top and 0.28 eV below the conduction-band bottom.", "Counting from the valence-band top, the study from r²SCAN's energies, in HSE06's gap of 1.3 eV, has (+1/0) shallow, about 0.13 eV from its own band's edge by a hydrogen-like model.", "At a charge of +1, it has 2 Pt at 1.69 Å. At a charge of 0, with one unpaired electron and 65% of the atoms' spin on eight Pt, it has 2 Pt at 1.69 Å. At a charge of −1, with two unpaired electrons and 48% of the atoms' spin on four Pt, it has 2 Pt at 1.70 Å.", "The remaining notes are on the crystal's structure and ground state.", "In our tests on compounds of Rh, Ir, Pd, Pt or Au with oxygen or a halogen, so narrow a gap in r²SCAN was typically 45 to 65% narrower than HSE06's, which may itself be too wide."]}, "run_times": {"this_property": ["Our DFT code, r²SCAN DFPT permittivity and Born charges with their ground state (10 atoms, 336 k-points, 1,344-point k-mesh for the field's response in a reduced basis): 6.0 min on 16 vCPUs (AMD EPYC).", "Our DFT code, RPA@r²SCAN dielectric matrix at one q-point with its ground state (10 atoms, 9 k-points, 1,006 empty bands, 150 eV screening cutoff): 6 s on 16 vCPUs (AMD EPYC).", "Our DFT code, DD-RSH-CAM single point (10 atoms, 150 k-points): 43 s on 16 vCPUs (Intel Xeon).", "Our DFT code, DD-RSH-CAM's screened stand-in single point with band energies (10 atoms, 150 k-points, bands at 5 k-points): 79 s on 16 vCPUs (Intel Xeon).", "Our DFT code, r²SCAN single point (10 atoms, 105 k-points): 5 s on 4 vCPUs (Intel Xeon).", "Our DFT code, HSE06 single point with band energies (10 atoms, 150 k-points, bands at 5 k-points): 49 s on 16 vCPUs (Intel Xeon).", "Our DFT code, r²SCAN single point with band energies (10 atoms, 150 k-points, bands at 4 k-points): 10 s on 4 vCPUs (Intel Xeon).", "Our DFT code, r²SCAN DFPT Γ-point phonons, permittivity and Born charges with their ground state (10 atoms, 336 k-points, 1,344-point k-mesh for the field's response in a reduced basis): 13 min on 16 vCPUs (Intel Xeon).", "pydefect, finite-size charge corrections, 16 runs: 2 to 3 s each on 4 vCPUs (AMD EPYC), summing to 33 s.", "Its runs, timed or not, include those on the perfect crystal, and the semilocal search for the defect's structures."]}}